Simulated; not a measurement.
{"conductor": "Cu (fcc)", "boundary": "Σ27 (115)[1-10] symmetric tilt boundary", "disorientation_deg": 31.6, "guest": "Mg", "series": ["The resistance that guests add to the Σ27 (115)[1-10] symmetric tilt boundary of Cu (fcc)", "The resistance that Mg adds to conductors' grain boundaries"], "method": "Landauer transmission at zero bias between two semi-infinite perfect crystals, from plane-wave PAW DFT in our DFT code, in r²SCAN, PBEsol and LAK (the meta-GGA of Lebeda, Aschebrock and Kümmel), all on one structure. The junction's potential comes from a slab of 162 atoms, with about 15 Å or more of each crystal, k-points that span 38 Å or more, a Gaussian smearing of 0.1 eV and no search for lower electronic states. Each crystal's potential comes from a bulk run of its own. The plane waves fade out smoothly around 450 eV in r²SCAN, 360 eV in PBEsol and 570 eV in LAK. The conductance per area, G, is averaged over the electrons' energies at 300 K, with the atoms at rest, and is summed over 1,606 inequivalent k-points in r²SCAN, which the program refined. With G₁ and G₂ the perfect crystals' ballistic conductances, the specific resistance is 1/G − (1/G₁ + 1/G₂)/2, a formula that takes the arriving electrons' directions to be randomised. 1 fΩ m² is 10⁻¹⁵ Ω m². Those sizes and methods are of the cell with 3.01 guests per nm². The clean boundary has the same cutoffs, in its own repeat.", "structure_found_by": "The clean boundary is flat, ordered and at 0 K. 4,129 trials on interatomic potentials, ranked by the learned potential PET-MAD, proposed its forms. r²SCAN relaxed the best in a periodic bicrystal, whose boundaries are about 12 Å apart, and this is the lowest that ended soundly, or the simplest that ties with it. It was then set between two perfect crystals at r²SCAN's lattice, which were held at the offset of that bicrystal's grains, and r²SCAN relaxed the 26 Å between them again, in a slab with about 7 Å or more of each. At 1.0 guests per nm², a learned potential proposed the guest's sites, r²SCAN relaxed 7 of them, and the lowest sound one was taken. Each denser cell starts from that site in a smaller repeat, with no new search, so it needn't be the lowest form at its coverage, and whether it would form wasn't calculated. Every cell was relaxed as a bicrystal with guests at one of its two boundaries, whose grains could part and slide, and then between perfect crystals as the clean one was. The guests are an ordered array, and not a random one. The dilute guest had no moment over 0.1 μB, so no cell has spin.", "tests": "On 15 ordered grain boundaries in 11 conductors, 25 Å of each crystal in the slab changed the resistance by at most 0.5%. Relaxing a region about 10 Å thicker around each of those boundaries changed its resistance by at most 2%. As a second code, SIESTA with TBtrans repeated 200 of our smaller ordered boundaries in PBEsol, on the same structures and by the same formula. Of those, 95 had a guest, and 183 were drawn at random. It gave no result on 2 more. Our DFT code's whole resistance differed from SIESTA's by a median 1.3%, and by at most 20%. In seven null tests, in which the guest was the host's own atom in a shaken supercell, the resistance came within 1.5% of the clean boundary's, and our margin for a real change is twice that. Without the refined run, what the guests add in the main method moved by a median 0.2% of the clean boundary's resistance, and by at most 3%, in 51 cells of 19 cases. A null test at copper's coherent twin was then 3.6% off, so without that run the margin is 7% at a boundary that reflects under a tenth.", "lab_check": "We found no usable measurement of what a known amount of an impurity adds to a boundary's resistance. On elemental metals' clean boundaries this method missed its lab check, as in earlier studies, since real polycrystals resisted up to several times as much.", "doubts": ["Some of these results are doubtful; see the notes after them."], "the_dilute_site": {"about": "In r²SCAN, PBEsol and RPBE, on r²SCAN's structures, scaled to each method's lattice, at a fixed length and at 0 K. A negative energy favours the boundary over the guest's lowest site in the bulk. In 20 tests, twice the area moved such an energy by about 0.04 eV on average (3 to 6% of the mean size), and by 0.2 eV at most. The lab check above isn't of these energies.", "sort": "in place of Cu", "distance_from_the_boundary's_plane_A": 2.95, "segregation_energy_eV": {"r²SCAN": -0.51, "PBEsol": -0.52, "RPBE": -0.43}}, "by_coverage": [{"guests_per_nm2": 1.0, "guests'_spacing_along_their_rows_and_between_those_A": [7.6, 13.2], "doubts": ["Some of these results are doubtful; see the notes after them."], "results": {"r²SCAN": {"specific_resistance_fOhm_m2": 0.128, "conductance_per_fOhm_m2": 0.9873, "perfect_crystal's_ballistic_conductance_per_fOhm_m2": 1.13, "percent_of_channels_reflected": 12.6, "program's_estimate_of_the_k_sum's_error_in_the_conductance_percent": 0.2}, "PBEsol": {"specific_resistance_fOhm_m2": 0.127, "conductance_per_fOhm_m2": 0.9902, "perfect_crystal's_ballistic_conductance_per_fOhm_m2": 1.13, "percent_of_channels_reflected": 12.6, "program's_estimate_of_the_k_sum's_error_in_the_conductance_percent": 0.2}, "LAK": {"specific_resistance_fOhm_m2": 0.132, "conductance_per_fOhm_m2": 0.9814, "perfect_crystal's_ballistic_conductance_per_fOhm_m2": 1.13, "percent_of_channels_reflected": 12.9, "program's_estimate_of_the_k_sum's_error_in_the_conductance_percent": 0.3}}, "clean_boundary's_specific_resistance_fOhm_m2": {"r²SCAN": 0.121, "PBEsol": 0.122, "LAK": 0.124}, "added_resistance_fOhm_m2": {"r²SCAN": 0.006, "PBEsol": 0.006, "LAK": 0.007}, "added_as_percent_of_the_clean": {"r²SCAN": 5, "PBEsol": 5, "LAK": 6}, "agreement": "All 3 methods with a value have it raise the resistance, by 5% to 6%.", "in_r²SCAN": {"guest's_neighbours_within_1.25_times_its_shortest_bonds_A": {"Cu": [2.58, 2.58, 2.63, 2.64, 2.7, 2.7, 2.71, 2.71, 2.77, 2.77, 2.79, 2.79, 2.97]}, "widening_over_the_clean_boundary_A": 0.05, "grains'_slide_from_the_start_A": 0.02, "largest_change_in_a_distance_under_3.5_A_from_the_start_A": 0.06, "guest's_Bader_charge_e": 1.59}, "notes_on_the_results": {"doubts": ["In r²SCAN and PBEsol and LAK this cell or the clean one lacks the second, refined self-consistent run, so their difference is less sure.", "An atom moved by 0.3 Å in the last relaxation, so this form differs from the bicrystal's."]}}, {"guests_per_nm2": 3.01, "guests'_spacing_along_their_rows_and_between_those_A": [2.5, 13.1], "doubts": ["Some of these results are doubtful; see the notes after them."], "results": {"r²SCAN": {"specific_resistance_fOhm_m2": 0.146, "conductance_per_fOhm_m2": 0.97, "perfect_crystal's_ballistic_conductance_per_fOhm_m2": 1.13, "percent_of_channels_reflected": 14.1, "program's_estimate_of_the_k_sum's_error_in_the_conductance_percent": 0.2}, "PBEsol": {"specific_resistance_fOhm_m2": 0.142, "conductance_per_fOhm_m2": 0.9755, "perfect_crystal's_ballistic_conductance_per_fOhm_m2": 1.13, "percent_of_channels_reflected": 13.9, "program's_estimate_of_the_k_sum's_error_in_the_conductance_percent": 0.3}, "LAK": {"specific_resistance_fOhm_m2": 0.152, "conductance_per_fOhm_m2": 0.9622, "perfect_crystal's_ballistic_conductance_per_fOhm_m2": 1.13, "percent_of_channels_reflected": 14.6, "program's_estimate_of_the_k_sum's_error_in_the_conductance_percent": 0.2}}, "clean_boundary's_specific_resistance_fOhm_m2": {"r²SCAN": 0.121, "PBEsol": 0.122, "LAK": 0.124}, "added_resistance_fOhm_m2": {"r²SCAN": 0.024, "PBEsol": 0.021, "LAK": 0.028}, "added_as_percent_of_the_clean": {"r²SCAN": 20, "PBEsol": 17, "LAK": 22}, "agreement": "All 3 methods with a value have it raise the resistance, by 17% to 22%.", "in_r²SCAN": {"guest's_neighbours_within_1.25_times_its_shortest_bonds_A": {"Mg": [2.53, 2.53], "Cu": [2.63, 2.63, 2.76, 2.76, 2.78, 2.78, 2.81, 2.81, 2.84, 2.84, 2.9]}, "widening_over_the_clean_boundary_A": 0.14, "grains'_slide_from_the_start_A": 0.09, "largest_change_in_a_distance_under_3.5_A_from_the_start_A": 0.24, "guest's_Bader_charge_e": 1.52}, "notes_on_the_results": {"doubts": ["In r²SCAN and PBEsol and LAK this cell or the clean one lacks the second, refined self-consistent run, so their difference is less sure."]}}], "the_boundary": {"about": "In r²SCAN, for the clean boundary in the periodic bicrystal. A bond joins atoms within 3.05 Å. An atom is disturbed if its neighbours lie, as a root mean square, over a tenth of the shortest bond from their places in either grain. The grains are distorted even in their middles, so the bicrystal's two boundaries interact. ", "lattice_constants_A": [3.576, 3.576, 3.576], "energy_J_m2": 0.767, "excess_volume_A3_per_A2": 0.1, "repeat's_area_A2": 33.2, "the_boundary's_plane_is": "a glide plane", "disturbed_atoms_per_nm2": 72.3, "net_bonds_missing_per_nm2": 6.0, "shortest_distances_A": {"bicrystal": {"Cu–Cu": 2.41}, "bulk": {"Cu–Cu": 2.53}}}, "structure_at_3.01_guests_per_nm2": {"guest's_place_among_the_atoms_between_counted_from_0": 28, "repeat_in_the_plane_A": [[2.5284, 0.0, 0.0], [0.0, 13.1378, 0.0]], "lower_crystal": {"fills_the_heights_below_A": -0.29, "vectors_A": [[-2.5284, 0.0, 0.0], [1.2642, -6.5689, 0.0], [0.0, 2.4329, 0.6881]], "atoms_A": [["Cu", -0.002, 3.27, 6.248]]}, "atoms_between_A": [["Cu", -0.002, 7.655, 0.057], ["Cu", 1.262, 1.072, 0.044], ["Cu", -0.002, 10.087, 0.754], ["Cu", 1.262, 3.501, 0.725], ["Cu", -0.002, 12.513, 1.436], ["Cu", 1.262, 5.945, 1.418], ["Cu", -0.002, 1.791, 2.102], ["Cu", 1.262, 8.39, 2.129], ["Cu", -0.002, 4.217, 2.763], ["Cu", 1.262, 10.828, 2.831], ["Cu", -0.002, 6.669, 3.466], ["Cu", 1.262, 0.104, 3.515], ["Cu", -0.002, 9.138, 4.199], ["Cu", 1.262, 2.501, 4.161], ["Cu", -0.002, 11.573, 4.919], ["Cu", 1.262, 4.928, 4.789], ["Cu", -0.002, 0.813, 5.622], ["Cu", 1.262, 7.413, 5.494], ["Cu", -0.002, 3.213, 6.209], ["Cu", 1.262, 9.904, 6.274], ["Cu", -0.002, 5.663, 6.778], ["Cu", 1.262, 12.277, 7.078], ["Cu", -0.002, 8.174, 7.502], ["Cu", 1.262, 1.536, 7.725], ["Cu", 1.262, 3.982, 8.212], ["Cu", -0.002, 10.538, 8.444], ["Cu", 1.262, 6.452, 8.726], ["Cu", 1.262, 8.689, 9.611], ["Mg", -0.002, 12.933, 9.537], ["Cu", -0.002, 2.417, 9.769], ["Cu", -0.002, 4.936, 10.14], ["Cu", 1.262, 10.801, 10.746], ["Cu", 1.262, 6.79, 11.191], ["Cu", 1.262, 1.152, 11.603], ["Cu", -0.002, 8.792, 11.813], ["Cu", 1.262, 3.573, 11.66], ["Cu", -0.002, 12.212, 12.345], ["Cu", -0.002, 5.412, 12.787], ["Cu", 1.262, 10.183, 13.343], ["Cu", -0.002, 2.7, 13.538], ["Cu", 1.262, 7.449, 13.721], ["Cu", 1.262, 0.537, 13.965], ["Cu", 1.262, 4.688, 14.736], ["Cu", -0.002, 11.651, 14.842], ["Cu", -0.002, 9.065, 15.259], ["Cu", -0.002, 6.582, 15.858], ["Cu", 1.262, 2.372, 15.632], ["Cu", 1.262, 13.164, 16.341], ["Cu", 1.262, 10.687, 16.793], ["Cu", -0.002, 4.162, 16.836], ["Cu", 1.262, 8.258, 17.342], ["Cu", -0.002, 1.714, 17.658], ["Cu", 1.262, 5.894, 18.071], ["Cu", -0.002, 12.35, 18.29], ["Cu", -0.002, 9.923, 18.84], ["Cu", 1.262, 3.447, 18.9], ["Cu", -0.002, 7.543, 19.486], ["Cu", 1.262, 0.937, 19.639], ["Cu", -0.002, 5.143, 20.196], ["Cu", 1.262, 11.613, 20.297], ["Cu", -0.002, 2.672, 20.939], ["Cu", 1.262, 9.206, 20.925], ["Cu", -0.002, 0.201, 21.658], ["Cu", 1.262, 6.803, 21.59], ["Cu", -0.002, 10.898, 22.336], ["Cu", 1.262, 4.374, 22.278], ["Cu", -0.002, 8.476, 22.997], ["Cu", 1.262, 1.922, 22.994], ["Cu", -0.002, 6.053, 23.669], ["Cu", 1.262, 12.612, 23.697], ["Cu", -0.002, 3.621, 24.353], ["Cu", 1.262, 10.171, 24.38], ["Cu", -0.002, 1.181, 25.056], ["Cu", 1.262, 7.74, 25.059]], "upper_crystal": {"fills_the_heights_above_A": 25.396, "vectors_A": [[2.5284, 0.0, 0.0], [-1.2642, 6.5689, 0.0], [0.0, -2.4329, 0.6881]], "atoms_A": [["Cu", -0.002, 9.931, 18.859]]}}, "notes_on_the_results": {"doubts": ["The bicrystal in which it was searched was distorted even in its grains' middles, so thicker grains may have another form."]}, "run_times": ["r²SCAN relaxation between two leads, in our DFT code (114 atoms): 21 s on one H200.", "r²SCAN relaxation of a bicrystal and its third vector, in our DFT code (216 atoms): 203 s on 32 vCPUs (AMD EPYC).", "r²SCAN relaxation of a bicrystal and its third vector, in our DFT code (216 atoms): 16 s on one H100.", "r²SCAN relaxation between two leads, in our DFT code, in which at least one calculation stopped for want of memory: 489 s on 32 vCPUs (AMD EPYC).", "r²SCAN relaxation between two leads, in our DFT code (342 atoms): 61 s on one H100.", "r²SCAN transmission in our DFT code, 2 runs (162 to 486 atoms): 106 to 1,234 s each on one H100.", "PBEsol transmission in our DFT code, 2 runs (162 to 486 atoms): 123 to 1,137 s each on one H100.", "LAK transmission in our DFT code, 2 runs (162 to 486 atoms): 130 to 1,249 s each on one H100.", "r²SCAN relaxation of a bicrystal and its third vector, in our DFT code, 2 runs (72 atoms): 69 to 93 s each on 16 vCPUs (AMD EPYC, AMD EPYC 9755).", "r²SCAN relaxation between two leads, in our DFT code (114 atoms): 336 s on 32 vCPUs (Intel Xeon).", "r²SCAN transmission in our DFT code (162 atoms): 8,269 s on 32 vCPUs (Intel Xeon).", "PBEsol transmission in our DFT code (162 atoms): 4,718 s on 32 vCPUs (AMD EPYC 9755).", "LAK transmission in our DFT code (162 atoms): 4,931 s on 32 vCPUs (Intel Xeon)."]}